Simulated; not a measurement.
{"formula": "In0.5Al0.5N", "space_group": "P6_3mc", "property": "random alloy", "of": {"alloy": "In1-xAlxN", "x": 0.5}, "method": {"name": "r²SCAN on a special quasirandom cell of 120 atoms, at 0 K and without the entropy of mixing; the gap is HSE06's without spin–orbit coupling, self-consistent on one k-point, plus what a dense mesh adds in the end members, and with degenerate band edges averaged", "program": "The DFT code, and icet 4.0 for the arrangement", "known_error": "In our tests on 14 alloys of tetrahedral semiconductors, the gap (with spin–orbit coupling, where that was calculated) was on average 0.2 eV narrower than the measured one (mostly at low temperature); and two nitrides' bowing was on average 0.4 eV too small."}, "notes": ["The distances are means over each shared site's 4 nearest atoms.", "The formation energy is relative to tetragonal In, fcc Al and N₂ molecules."], "values": {"band_gap_eV": 2.46, "band_gap_with_spin_orbit_eV": 2.46, "gap_type": "direct", "valence_top_at": "Γ", "conduction_bottom_at": "Γ", "bowing_at_this_x_eV": 2.71, "end_members_gaps_in_this_structure_eV": {"InN": 0.67, "AlN": 5.6}, "mixing_energy_meV_per_atom": 66.4, "interaction_parameter_eV_per_shared_site": 0.531, "formation_energy_eV_per_atom": -0.799, "density_g_per_cm3": 5.52, "volume_Å3_per_atom": 12.78, "volume_above_vegards_law_percent": -0.3, "mean_nearest_neighbour_distances_Å": {"In–N": 2.14, "Al–N": 1.92}}, "measured": ["Measured on Al0.5In0.5N (alloy, wurtzite, P63mc): optical gap 2.56 eV (film, sputtered on sapphire, degenerate n-type 10^20-10^21 cm-3, Burstein-Moss shifted)."], "structure": {"cell": {"a": 3.318, "c": 5.362}, "sites": [[{"In": 0.5, "Al": 0.5}, "2b", "1/3", "2/3", 0], ["N", "2b", "1/3", "2/3", 0.3789]], "relaxed_in": "r²SCAN", "starting_structure": "one between the relaxed InN and AlN, both begun in the structure of InN, which is a measured one from the Crystallography Open Database"}, "ground_state": {"method": "r²SCAN", "program": "dft", "energy_above_hull_meV_per_atom": 66}, "notes_on_the_results": {"notes": ["The structure is the supercell's average, in InN's symmetry, and the atoms lie up to 0.33 Å from its sites. A learned potential took the relaxation's first steps, and DFT finished it.", "Another structure of this formula, one from the Materials Project in space group Pna2_1, lies 53 meV per atom below the crystal. That structure has a formation energy of −0.852 eV per atom and 12.7 Å³ per atom, and is listed with 16 atoms in its primitive cell. On its own mesh of k-points, that structure's gap is 2.0 eV in r²SCAN."]}, "run_times": {"this_property": ["r²SCAN single point, 7 runs (4 atoms): from 1 s (1,152 k-points) to 6 s (196 k-points, spin-polarised) on 4 vCPUs, summing to 22 s.", "r²SCAN relaxation, 2 runs (4 atoms, 4 steps): 2 s (320 k-points) and 13 s (847 k-points) on 4 vCPUs.", "r²SCAN relaxation, 2 runs: 10 s (4 atoms, 4,332 k-points, 2 steps) and 7.0 min (120 atoms, 2×2×2 k-mesh, 4 steps) on 16 vCPUs (Intel Xeon).", "r²SCAN single point with band energies, 6 runs (4 atoms): from 1 s (320 k-points, bands at 3 k-points) to 9 s (847 k-points, bands at 300 k-points) on 4 vCPUs, summing to 19 s.", "r²SCAN single point with band energies (120 atoms, 1 k-point, bands at 1 k-point): 41 s on 16 vCPUs (AMD EPYC).", "The learned potential PET-MAD, first guess at the structure, which DFT may not use (4 atoms): 12 s on 4 vCPUs (Intel Xeon).", "The learned potential PET-MAD, relaxations of the shaken end members, with the choice of their supercell (120 atoms): 31 s on 4 vCPUs (Intel Xeon).", "HSE06 single point with band energies, 4 runs (4 atoms, bands at 1 k-point): from 3 s (144 k-points) to 13 s (30 k-points) on 16 vCPUs (AMD EPYC), summing to 34 s.", "icet and the learned potential PET-MAD, search for a special quasirandom structure, and its relaxation to start DFT from (120 atoms): 47 s on 4 vCPUs (Intel Xeon).", "r²SCAN+SOC single point with band energies, 2 runs (4 atoms, 30 k-points, bands at 1 k-point): 2 to 6 s each on 4 vCPUs (AMD EPYC).", "HSE06 single point with unfolded bands (120 atoms, 1 k-point, bands at 1 k-point): 7.8 min on 16 vCPUs (AMD EPYC).", "Together these used 4.5 vCPU-hours.", "Its runs, timed or not, include those on its pure end members."]}}